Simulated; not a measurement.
{"material": "P6₃/mmc NiSb(10-10) on Pm-3n Nb₃Te(100)", "family": "joints between two conductors", "design": {"substrate": "Nb3Te", "film": "NiSb", "fit": 1}, "method": "One abrupt interface between two stoichiometric slabs in vacuum, at 0 K, with the film strained to the substrate. Indices are on the axes of each space group's standard setting. Each crystal was relaxed beforehand in r²SCAN+rVV10 in VASP. The learned potential PET-MAD ranked its faces and endings, and with D3 chose the arrangement, and but for magnetic metals and some other magnets set the film's thinning and inner displacements and each slab's far face, which DFT holds as they are. r²SCAN+rVV10 in our DFT code (PAW, 480 eV, dipole correction) relaxed up to 6 Å on each side of the interface, and the same atoms of each slab alone, for up to three pairs of endings. The values are those of the pair with the highest work of separation less the cost of its two cuts, which is the potential's less what the bare slabs gain in DFT.", "check_against_measurements": {"summary": "The works were compared with published values for 30 pairs. The 6 pairs of solid elements, whose values rest on estimated surface energies, were 0.27 J/m² off (root mean square), but the 24 of a metal on a carbide, nitride or boride, mostly measured as liquid drops and then raised by 28% (the median by which the solid metals' calculated surface energies exceed their liquids' measured surface tensions), were 1.3 J/m² too high on average, and their differences hardly beat predicting none (1.15 against 1.26 J/m²). The work functions of 41 faces, nearly all of elements, were 0.31 eV off, and 0.11 eV too low on average. Works between other compounds, and the distance, are unchecked. About a fifth of the library was added after this comparison: most of its magnets, ordered alloys and semimetals, every crystal of over 24 atoms, and those with Pr, Nd or a noble gas.", "properties": {"work of separation": {"bar": "missed, with an error in a change of 1.18 J/m², against a bar of 0.45 and 1.44 for predicting no change", "least_change_taken_as_resolved": "1.45 J/m²"}, "contact potential": {"bar": "missed, with an error in a change of 0.41 eV, against a bar of 0.30 and 0.82 for predicting no change", "least_change_taken_as_resolved": "0.45 eV"}}}, "warnings": ["Nothing tests how far the two crystals would react in time, or whether this interface could be grown. Other faces, endings or oxygen contents can give very different values."], "substrate": {"formula": "Nb3Te", "space_group": "Pm-3n", "lattice_lengths_A": [5.254, 5.254, 5.254], "face": "(100)", "cells_in_the_ending": 1, "outer_planes_before_relaxing": "Nb, Nb₂Te at 1.3 Å, Nb at 2.6 Å", "on_the_relaxed_bare_face": "each element's outermost atom lies at a depth of 0.0 Å for Nb and 1.0 Å for Te", "bare_work_function_eV": 3.81}, "film": {"formula": "NiSb", "space_group": "P6_3/mmc", "lattice_lengths_A": [3.915, 3.915, 5.102], "face": "(10-10)", "cells_in_the_ending": 1, "outer_planes_before_relaxing": "Sb, Ni₂ at 1.1 Å, Sb at 2.3 Å", "on_the_relaxed_bare_face": "each element's outermost atom lies at a depth of 0.0 Å for Sb and 1.1 Å for Ni", "note": "The lattice lengths are the unstrained crystal's, and the bare levels the strained film's.", "bare_work_function_eV": 4.78}, "fit": "4 cells of NiSb(10-10) on 3 of Nb₃Te(100), with [0001] along [010], in 82.8 Å² and 124 atoms; the film is strained by +3.0% and +0.7% in the plane and −1.5% along its normal", "values": {"work_of_separation_J_per_m2": 2.57, "shortest_distance_across_A": 2.61, "contact_potential_eV": 0.97}, "standard_errors": {}, "definitions": {"work_of_separation_J_per_m2": "The energy to part the interface into two relaxed slabs, with the film still strained.", "shortest_distance_across_A": "The shortest distance between an atom of the substrate and one of the film.", "contact_potential_eV": "The film's work function less the substrate's, on the bare faces that join."}, "search": ["the learned potential PET-MAD, with D3's dispersion, relaxed 32 placings of 2 pairs of endings, and has a work of separation of 2.77 J/m² for this one", "Nb₃Te ends, before relaxing and in one cell of its face, in Nb, Nb₂Te at 1.3 Å, Nb at 2.6 Å", "NiSb ends, before relaxing and in one cell of its face, in Sb, Ni₂ at 1.1 Å, Sb at 2.3 Å"], "other_endings": ["in the same DFT with Nb₃Te ending in Nb₂Te, Nb at 1.3 Å, Nb₂Te at 2.6 Å, which ranks 0.85 J/m² behind: contact potential +0.89 eV and work of separation 1.74 J/m², with a bare work function of 3.89 eV for Nb₃Te and Sb–Nb nearest across (its joined cell's furthest atom, of Nb, moved 0.21 Å)"], "bonding": "shortest distance across 2.61 Å (Ni–Nb, the film's atom first); contacts within 1.17 times their covalent radii and 0.7 Å of both atoms' shortest: Ni–Nb 14.5 per nm² at 2.61–3.32 Å, Sb–Nb 16.9 per nm² at 2.88–3.40 Å, Sb–Te 2.4 per nm² at 2.91 Å", "structure": {"cell_A": [[5.254, 0.0, 0.0], [0.0, 15.761, 0.0], [0.0, 0.0, 38.4]], "symbols": "Nb Nb Te Nb Nb Nb Te Nb Nb Nb Te Nb Nb Nb Te Nb Nb Nb Te Nb Nb Nb Te Nb Nb Nb Te Nb Nb Nb Te Nb Nb Nb Te Nb Nb Nb Te Nb Nb Nb Te Nb Nb Nb Te Nb Nb Nb Te Nb Nb Nb Te Nb Nb Nb Te Nb Sb Ni Ni Sb Sb Ni Ni Sb Sb Ni Ni Sb Sb Ni Ni Sb Sb Ni Ni Sb Sb Ni Ni Sb Sb Ni Ni Sb Sb Ni Ni Sb Sb Ni Ni Sb Sb Ni Ni Sb Sb Ni Ni Sb Sb Ni Ni Sb Sb Ni Ni Sb Sb Ni Ni Sb Sb Ni Ni Sb Sb Ni Ni Sb", "substrate_atoms": 60, "positions_from_the_learned_potential_A": [[1.25, 15.75, 7.01], [4.0, 15.76, 7.02], [2.63, 2.62, 6.64], [0.0, 2.62, 8.01], [2.63, 1.32, 9.4], [2.63, 3.94, 9.39], [0.0, 15.76, 9.52], [5.25, 2.63, 10.71], [1.31, 0.0, 12.05], [3.94, 0.0, 12.05], [2.63, 2.63, 12.05], [0.0, 2.61, 13.39], [2.62, 1.31, 14.69], [2.63, 3.96, 14.6], [5.25, 0.0, 14.74], [5.25, 2.63, 16.11], [1.25, 15.76, 17.45], [4.0, 0.0, 17.45], [2.62, 2.77, 17.12], [0.01, 2.34, 18.84], [1.25, 5.25, 7.01], [4.0, 5.25, 7.02], [2.63, 7.87, 6.64], [0.0, 7.88, 8.01], [2.63, 6.57, 9.4], [2.63, 9.19, 9.39], [0.0, 5.25, 9.52], [5.25, 7.88, 10.71], [1.31, 5.25, 12.05], [3.94, 5.25, 12.05], [2.63, 7.88, 12.05], [0.0, 7.88, 13.35], [2.63, 6.56, 14.64], [2.63, 9.2, 14.64], [5.25, 5.24, 14.66], [5.25, 7.88, 15.98], [1.29, 5.3, 17.26], [3.97, 5.3, 17.26], [2.62, 7.88, 17.14], [5.25, 7.89, 18.63], [1.25, 10.5, 7.01], [4.0, 10.5, 7.02], [2.63, 13.13, 6.64], [0.0, 13.13, 8.01], [2.63, 11.82, 9.4], [2.63, 14.44, 9.39], [0.0, 10.51, 9.52], [5.25, 13.13, 10.71], [1.31, 10.51, 12.05], [3.94, 10.51, 12.05], [2.63, 13.13, 12.05], [0.0, 13.15, 13.39], [2.63, 11.8, 14.6], [2.63, 14.45, 14.69], [5.25, 10.52, 14.66], [5.25, 13.13, 16.11], [1.29, 10.46, 17.25], [3.96, 10.46, 17.25], [2.62, 13.0, 17.12], [5.25, 13.42, 18.83], [0.01, 0.01, 31.76], [3.99, 1.97, 30.64], [1.27, 1.98, 30.63], [2.63, 3.95, 29.77], [0.0, 1.98, 28.45], [3.93, 3.95, 27.42], [1.33, 3.95, 27.43], [2.63, 1.98, 26.33], [0.0, 0.01, 25.19], [3.93, 1.98, 24.1], [1.33, 1.98, 24.1], [2.63, 3.96, 23.01], [0.0, 1.98, 21.9], [4.03, 0.0, 20.68], [1.23, 0.01, 20.68], [2.64, 1.91, 19.9], [0.01, 3.95, 31.76], [3.99, 5.91, 30.64], [1.27, 5.92, 30.63], [2.63, 7.89, 29.77], [0.0, 5.92, 28.45], [3.93, 7.89, 27.42], [1.33, 7.89, 27.43], [2.63, 5.92, 26.33], [0.0, 3.95, 25.19], [3.95, 5.92, 24.11], [1.31, 5.92, 24.11], [2.63, 7.89, 23.08], [0.0, 5.91, 21.87], [3.98, 3.95, 20.78], [1.29, 3.95, 20.78], [2.63, 5.89, 19.77], [0.01, 7.89, 31.76], [3.99, 9.85, 30.64], [1.27, 9.86, 30.63], [2.63, 11.83, 29.77], [0.0, 9.86, 28.45], [3.93, 11.83, 27.42], [1.33, 11.83, 27.43], [2.63, 9.86, 26.33], [0.0, 7.89, 25.19], [3.95, 9.86, 24.11], [1.31, 9.86, 24.11], [2.63, 11.81, 23.01], [0.0, 9.86, 21.87], [3.95, 7.89, 20.82], [1.31, 7.89, 20.82], [2.63, 9.88, 19.77], [0.01, 11.83, 31.76], [3.99, 13.79, 30.64], [1.27, 13.8, 30.63], [2.63, 0.0, 29.77], [0.0, 13.8, 28.45], [3.93, 0.01, 27.42], [1.33, 0.01, 27.43], [2.63, 13.8, 26.33], [0.0, 11.83, 25.19], [3.93, 13.8, 24.1], [1.33, 13.8, 24.1], [2.63, 0.01, 22.96], [0.0, 13.8, 21.9], [3.97, 11.82, 20.78], [1.28, 11.83, 20.78], [2.63, 13.86, 19.89]], "relaxed_positions_A": [[1.25, 15.75, 7.01], [4.0, 15.76, 7.02], [2.63, 2.62, 6.64], [0.0, 2.62, 8.01], [2.63, 1.32, 9.4], [2.63, 3.94, 9.39], [0.0, 15.76, 9.52], [5.25, 2.63, 10.71], [1.31, 0.0, 12.05], [3.94, 0.0, 12.05], [2.63, 2.63, 12.05], [0.0, 2.61, 13.39], [2.63, 1.3, 14.69], [2.63, 3.96, 14.62], [5.25, 0.0, 14.74], [5.25, 2.62, 16.1], [1.24, 15.76, 17.48], [4.02, 0.0, 17.49], [2.63, 2.74, 17.14], [0.0, 2.41, 18.84], [1.25, 5.25, 7.01], [4.0, 5.25, 7.02], [2.63, 7.87, 6.64], [0.0, 7.88, 8.01], [2.63, 6.57, 9.4], [2.63, 9.19, 9.39], [0.0, 5.25, 9.52], [5.25, 7.88, 10.71], [1.31, 5.25, 12.05], [3.94, 5.25, 12.05], [2.63, 7.88, 12.05], [0.0, 7.88, 13.36], [2.63, 6.56, 14.64], [2.63, 9.2, 14.64], [5.25, 5.23, 14.66], [5.25, 7.88, 15.96], [1.27, 5.3, 17.28], [3.98, 5.3, 17.29], [2.63, 7.88, 17.17], [5.25, 7.88, 18.6], [1.25, 10.5, 7.01], [4.0, 10.5, 7.02], [2.63, 13.13, 6.64], [0.0, 13.13, 8.01], [2.63, 11.82, 9.4], [2.63, 14.44, 9.39], [0.0, 10.51, 9.52], [5.25, 13.13, 10.71], [1.31, 10.51, 12.05], [3.94, 10.51, 12.05], [2.63, 13.13, 12.05], [0.0, 13.15, 13.39], [2.63, 11.8, 14.62], [2.63, 14.46, 14.69], [5.25, 10.53, 14.66], [5.25, 13.14, 16.1], [1.28, 10.46, 17.28], [3.98, 10.47, 17.28], [2.63, 13.02, 17.14], [5.26, 13.35, 18.84], [0.0, 0.0, 31.82], [3.99, 1.97, 30.7], [1.27, 1.98, 30.69], [2.63, 3.94, 29.83], [0.0, 1.98, 28.51], [3.93, 3.95, 27.48], [1.33, 3.95, 27.49], [2.63, 1.98, 26.39], [0.0, 0.01, 25.25], [3.93, 1.98, 24.14], [1.33, 1.98, 24.14], [2.63, 3.96, 23.03], [0.0, 1.98, 21.93], [4.02, 0.01, 20.76], [1.24, 0.01, 20.75], [2.63, 1.91, 19.92], [0.0, 3.94, 31.82], [3.99, 5.91, 30.7], [1.27, 5.92, 30.69], [2.63, 7.88, 29.83], [0.0, 5.92, 28.51], [3.93, 7.89, 27.48], [1.33, 7.89, 27.49], [2.63, 5.92, 26.39], [0.0, 3.95, 25.25], [3.94, 5.91, 24.15], [1.32, 5.91, 24.15], [2.63, 7.89, 23.1], [0.0, 5.91, 21.9], [3.97, 3.94, 20.81], [1.29, 3.94, 20.81], [2.63, 5.91, 19.79], [0.0, 7.88, 31.82], [3.99, 9.85, 30.7], [1.27, 9.86, 30.69], [2.63, 11.82, 29.83], [0.0, 9.86, 28.51], [3.93, 11.83, 27.48], [1.33, 11.83, 27.49], [2.63, 9.86, 26.39], [0.0, 7.89, 25.25], [3.94, 9.86, 24.15], [1.32, 9.86, 24.15], [2.63, 11.81, 23.03], [0.0, 9.86, 21.9], [3.94, 7.89, 20.86], [1.31, 7.89, 20.86], [2.63, 9.86, 19.79], [0.0, 11.82, 31.82], [3.99, 13.79, 30.7], [1.27, 13.8, 30.69], [2.63, 0.0, 29.83], [0.0, 13.8, 28.51], [3.93, 0.01, 27.48], [1.33, 0.01, 27.49], [2.63, 13.8, 26.39], [0.0, 11.83, 25.25], [3.93, 13.79, 24.14], [1.33, 13.79, 24.14], [2.63, 0.01, 23.01], [0.0, 13.79, 21.93], [3.97, 11.83, 20.81], [1.29, 11.83, 20.81], [2.63, 13.87, 19.92]], "largest_force_eV_per_A": 0.063}, "run_times": ["structure search with the learned potential PET-MAD and D3 (124 atoms): 270 s on 16 vCPUs (AMD EPYC).", "r²SCAN+rVV10 relaxation of a slab in our DFT code, 5 runs (60 to 124 atoms): 98 to 1,140 s each on 16 vCPUs (Intel Xeon).", "r²SCAN+rVV10 single point of a slab in our DFT code, 5 runs (60 to 124 atoms): 91 to 419 s each on 16 vCPUs (Intel Xeon)."]}